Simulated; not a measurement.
{"formula": "Rb2SnBr6", "space_group": "Fm-3m", "property": "infrared spectrum", "method": {"name": "r²SCAN+rVV10, from the harmonic vibrations at Γ and the Born charges, with the response to a field in r²SCAN", "program": "dft", "known_error": "In our tests of r²SCAN on 200 measured infrared and Raman lines of 41 crystals, half of the frequencies were within 1.6% and nine in ten within 7%, soft ones worst, but no intensity was compared with a measurement."}, "notes": ["By symmetry, the optical modes are A1g + Eg + 2T2g, seen in Raman spectra alone; 3T1u, seen in infrared spectra alone; and T1g + T2u, seen in neither.", "Only a few kinds of bond are examined in naming a mode's motion, so it may also stretch others.", "The lines are at their harmonic, transverse frequencies, and a negative one is imaginary. Stability away from Γ wasn't calculated. Intensities are areas, averaged over directions and for a mole of the formula as it's written. A relative one has the largest as 100, and is null where symmetry forbids the line. Only the main shares of the kinetic energy are given.", "The values leave out spin–orbit coupling.", "The remaining notes are on the crystal's structure and ground state.", "The gap of a halide in r²SCAN+rVV10 is typically 25 to 35% too narrow, by our tests."], "caution": "Some of these results are doubtful; see the notes after them.", "structure": {"cell": {"a": 10.588}, "sites": [["Rb", "8c", 0.25, 0.25, 0.25], ["Sn", "4a", 0, 0, 0], ["Br", "24e", 0.2468, 0, 0]], "relaxed_in": "r²SCAN+rVV10", "starting_structure": "a calculated one from the Materials Project"}, "values": {"infrared_active_lines": 3, "strongest_line_cm-1": 218, "its_intensity_km_per_mol": 482, "total_intensity_km_per_mol": 687, "highest_polar_longitudinal_frequency_cm-1": 237, "lines": [{"frequency_cm-1": -5, "symmetry": "T1g", "relative_intensity": null, "raman_active": false, "kinetic_energy": "Br 100%", "motion": "turns SnBr₆ groups"}, {"frequency_cm-1": 50, "symmetry": "T2g", "relative_intensity": null, "raman_active": true, "kinetic_energy": "Rb 98%"}, {"frequency_cm-1": 53, "symmetry": "T1u", "relative_intensity": 27, "raman_active": false, "kinetic_energy": "Rb 77%, Br 17%"}, {"frequency_cm-1": 70, "symmetry": "T2u", "relative_intensity": null, "raman_active": false, "kinetic_energy": "Br 100%", "motion": "bends SnBr₆ groups"}, {"frequency_cm-1": 105, "symmetry": "T2g", "relative_intensity": null, "raman_active": true, "kinetic_energy": "Br 98%", "motion": "bends SnBr₆ groups"}, {"frequency_cm-1": 114, "symmetry": "T1u", "relative_intensity": 16, "raman_active": false, "kinetic_energy": "Br 75%, Sn 24%", "motion": "bends SnBr₆ groups"}, {"frequency_cm-1": 144, "symmetry": "Eg", "relative_intensity": null, "raman_active": true, "kinetic_energy": "Br 100%", "motion": "stretches Sn–Br antisymmetrically"}, {"frequency_cm-1": 191, "symmetry": "A1g", "relative_intensity": null, "raman_active": true, "kinetic_energy": "Br 100%", "motion": "stretches Sn–Br symmetrically"}, {"frequency_cm-1": 218, "symmetry": "T1u", "relative_intensity": 100, "raman_active": false, "kinetic_energy": "Sn 54%, Br 46%", "motion": "stretches Sn–Br antisymmetrically"}]}, "ground_state": {"method": "r²SCAN+rVV10", "program": "dft", "energy_above_hull_meV_per_atom": 0, "magnetic_order": "none"}, "notes_on_the_results": {"notes": ["The Born charges, as means over directions and each element's atoms, are 1.28 for Rb, 3.54 for Sn and −1.02 for Br. A line's dipole needn't follow from the mean Born charges, since their principal values run from −1.61 to −0.72 for Br. A flat surface's strongest phonon polariton, at which the permittivity is −1, lies at 232 cm⁻¹.", "The lowest vibration at Γ, at 5i cm⁻¹, is too near zero to tell whether the crystal would distort."]}, "run_times": {"this_property": ["r²SCAN+rVV10 finite-difference Γ-point phonons with their ground state (9 atoms, 4×4×4 k-mesh): 18 s on 16 vCPUs (AMD EPYC).", "r²SCAN DFPT permittivity and Born charges with their ground state (9 atoms, 4×4×4 k-mesh, further k-points of its own for the field's response): 22 s on 4 vCPUs (AMD EPYC).", "Together these used 6.3 vCPU-minutes."]}}